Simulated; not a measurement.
{"material": "amorphous GeO₂", "defect": "W in place of Ge", "method": "These results are calculated by density functional theory, in the hybrid HSE06 unless a key names another functional. The film is modelled by 6 periodic cells, with no surface, which were chosen from 11 for a low energy and a wide gap. First the learned potential PET-MAD-S 1.6 quenched them from the melt at about 60 K/ps, with springs to keep hot anions from pairing. r²SCAN then aged each by keeping whichever of over 100 local disturbances lowered it, and r²SCAN+rVV10 relaxed it to zero stress. Plain r²SCAN then relaxed its atoms once more. Each site is a random Ge atom of a cell. The film only relaxes about the defect, and isn't melted or annealed with it, so an impurity that was there during growth may be bonded otherwise. Our plane-wave PAW DFT code relaxed each charge at fixed volume and spin, first in r²SCAN (500 eV) from distorted starts and from the neighbouring charges' structures, and then in HSE06 (450 eV) from the best of those, at the k-point (¼, ¼, ¼), with Γ too for the band edges. Spin–orbit coupling and zero-point motion are left out. Charged cells have Kumagai and Oba's correction, and vertical levels that of Gake et al., both in our own code, with the film's dielectric constants from perturbation theory in r²SCAN, at Γ in one to three of its cells.", "known_error": "In our tests, mostly on vacancies, H and main-group guests in oxides and nitrides, a site's thermodynamic level in HSE06 moved by 0.05 eV in VASP at the same structures (root mean square), by 0.2 in a cell four times as large, and by 0.2 with 60% more starts, which moved a mean of six sites by 0.1. Most hardly moved, and a few by 1 eV or more. Those starts moved HSE06's vertical levels by 0.4 eV, and formation energies in both HSE06 and r²SCAN by 0.2, apart from two sites in Si₃N₄. Where we compared them, HSE06's gaps of such cells lay from about 1.5 eV under measured ones (SiO₂ and AlN) to about 1 over (Nb₂O₅), so whether a level near an edge is in a real film's gap isn't settled.", "check_against_measurements": "In HSE06, eleven vertical levels in amorphous oxides were 0.9 eV from measured absorption, photoemission and detrapping energies (root mean square), which misses our bar of 0.6, though an absorption also has the attraction that these leave out. The error in a change was 1.2 eV, against 2.1 for predicting none. HSE06's thermodynamic levels in two silicate glasses failed against redox potentials in melts: under 80% of pairs were in order, and changes were worse than predicting none. A melt compensates each charge and these cells don't, and the errors follow the defect's charge, by about 1 eV for each unit.", "definitions": "A level is the Fermi level at which two relaxed charges are equal in energy, whatever barrier lies between them. A vertical level keeps the atoms of its first charge, and has no attraction between electron and hole. Each method's edges are its own highest filled and lowest empty levels of the same cell with nothing added. They can be tail states, and they and the film's own traps can lie on the miscoordinated atoms that a fast quench leaves. U is the level at which a charge gains an electron less that at which it loses one. It is given only at sites where every carrier is on or beside the defect, and the spin on the W changes in both steps with no bond between anions made or broken, so its mean needn't be the difference of the mean levels. A carrier counts as spread if under about half of it lies in a sphere of 15 atoms' volume. So small a cell can't hold a shallow, hydrogen-like state. A state with no unpaired electron is spin-restricted. Each method has its own state of each charge, which is the lowest that it found, except that one with a spread carrier has to be 0.7 eV lower to count, and one with a carrier trapped elsewhere 0.5 eV. Charges that weren't tried can be lower, as the film itself can trap further carriers. A bond is any contact within 0.45 Å of the covalent radii's sum that no third atom bridges at over 80°. Formation energies have the Fermi level at the method's own valence edge, and exchange atoms with bcc W and Ge. They leave out what the glass itself gained, where undoing the defect shows a gain. If the W held all the change, its formal valence would be the charge plus 4. An atom's spin or share is that in its Voronoi cell.", "charges_tried": ["+2", "+1", "0", "−1"], "site": "4 of 6", "place_angstrom": [6.92, 7.27, 6.94], "bonds_of_the_Ge_that_was_there_in_r2scan": "O at 1.73, O at 1.75, O at 1.75, O at 1.76 Å", "the_host_cells_atoms_by_number_of_bonds_in_r2scan": {"Ge": {"4": 35, "5": 1}, "O": {"2": 71, "3": 1}}, "structure_before_relaxing_made_from_the_r2scan_host": {"lattice_angstrom": [[11.869, 0.055, -0.05], [0.055, 12.059, -0.165], [-0.05, -0.165, 12.231]], "positions_angstrom": {"Ge1": [2.55, 2.88, 2.69], "Ge2": [0.16, 8.13, 9.55], "Ge3": [2.22, 9.86, 6.77], "Ge4": [2.23, 8.12, 4.3], "Ge5": [9.19, 2.96, 6.04], "Ge6": [11.21, 7.44, 3.66], "Ge7": [11.16, 3.97, 8.07], "Ge8": [5.9, 1.23, 11.0], "Ge9": [8.82, 8.25, 9.52], "Ge10": [4.68, 5.85, 8.45], "Ge11": [6.89, 10.37, 10.67], "Ge12": [6.5, 4.24, 6.69], "Ge13": [1.86, 4.73, -0.04], "Ge14": [11.54, 9.73, 1.49], "Ge15": [11.7, 7.22, 0.14], "Ge16": [7.9, 3.45, 0.23], "Ge17": [6.11, 8.48, 0.77], "Ge18": [5.13, 2.55, 4.39], "Ge19": [2.1, 11.96, 1.6], "Ge20": [2.7, 9.53, 9.87], "Ge21": [1.34, 5.29, 4.46], "Ge22": [8.05, 2.07, 3.3], "Ge23": [4.08, 11.91, 5.46], "Ge24": [1.48, 6.04, 7.77], "Ge25": [4.33, 10.14, 2.8], "Ge26": [8.66, 8.74, 4.87], "Ge27": [9.0, 0.45, 7.82], "Ge28": [9.6, 11.22, 3.54], "Ge29": [2.97, 0.39, 11.22], "Ge30": [4.07, 6.73, 11.26], "Ge31": [6.05, 11.85, 8.08], "Ge32": [10.84, 10.35, 6.32], "Ge33": [8.56, 6.64, -0.04], "Ge34": [0.94, 2.29, 9.94], "Ge35": [9.85, 2.2, 10.27], "O36": [4.37, 1.22, 11.84], "O37": [3.28, 5.21, 11.53], "O38": [9.49, 7.68, 3.72], "O39": [2.87, 8.48, 5.87], "O40": [5.21, 7.05, 7.27], "O41": [9.08, 0.69, 3.06], "O42": [11.48, 9.03, -0.09], "O43": [8.48, 9.67, 10.5], "O44": [2.34, 1.27, 9.86], "O45": [1.59, 5.37, 6.18], "O46": [4.82, 11.51, 6.96], "O47": [8.25, 10.3, 4.19], "O48": [10.06, 11.11, 7.69], "O49": [2.01, 1.22, 2.9], "O50": [0.86, 10.82, 2.06], "O51": [10.17, 6.46, 0.57], "O52": [7.54, 5.65, 6.63], "O53": [7.71, 5.16, 0.26], "O54": [5.86, 9.32, 11.59], "O55": [7.14, 8.13, 5.43], "O56": [6.97, 11.96, 11.39], "O57": [2.97, 5.57, 8.55], "O58": [11.41, 1.43, 10.43], "O59": [11.81, 8.03, 2.08], "O60": [10.42, 8.44, 8.9], "O61": [5.25, 6.39, 10.01], "O62": [7.65, 2.96, 6.9], "O63": [6.16, 10.44, 9.09], "O64": [4.88, 11.04, 4.17], "O65": [0.99, 5.97, 0.82], "O66": [6.55, 1.58, 4.04], "O67": [5.6, 1.16, 9.27], "O68": [3.53, 10.83, 10.68], "O69": [0.2, 6.82, 10.7], "O70": [10.42, 4.11, 6.49], "O71": [7.63, 2.86, 1.83], "O72": [0.49, 8.37, 4.62], "O73": [2.22, 3.44, 1.09], "O74": [8.57, 6.8, 10.47], "O75": [0.52, 10.03, 7.06], "O76": [4.27, 3.02, 2.95], "O77": [3.05, 8.03, 10.7], "O78": [5.58, 4.02, 5.22], "O79": [4.06, 1.57, 5.38], "O80": [1.22, 7.71, 8.17], "O81": [4.9, 7.24, 0.55], "O82": [5.77, 9.34, 2.24], "O83": [9.91, 8.88, 6.08], "O84": [9.36, 2.65, 11.87], "O85": [0.59, 2.75, 8.27], "O86": [3.69, 11.22, 1.59], "O87": [1.74, 0.5, 0.17], "O88": [1.66, 3.67, 3.96], "O89": [2.48, 11.26, 5.71], "O90": [5.43, 4.32, 8.06], "O91": [10.85, 11.23, 4.78], "O92": [9.81, 1.43, 6.62], "O93": [7.74, 8.15, 8.17], "O94": [8.78, 1.07, 9.45], "O95": [2.99, 9.04, 3.05], "O96": [2.46, 6.46, 3.79], "O97": [8.94, 3.17, 4.34], "O98": [7.73, 7.87, 0.89], "O99": [10.05, 10.32, 2.1], "O100": [0.96, 9.63, 10.01], "O101": [9.92, 3.64, 9.26], "O102": [11.85, 5.51, 8.38], "O103": [7.47, 12.08, 7.09], "O104": [0.98, 3.76, 10.89], "O105": [3.17, 9.77, 8.22], "O106": [11.57, 5.76, 3.92], "O107": [6.6, 2.77, 11.36], "W108": [6.92, 7.27, 6.94]}}, "gap_in_hse06_ev": 5.14, "gap_in_r2scan_ev": 3.87, "levels": [{"charges": "+2/+1", "above_valence_edge_in_hse06_ev": 2.41, "below_conduction_edge_in_hse06_ev": 2.73, "above_valence_edge_in_r2scan_ev": 1.7}, {"charges": "+1/0", "above_valence_edge_in_hse06_ev": 2.66, "below_conduction_edge_in_hse06_ev": 2.48, "above_valence_edge_in_r2scan_ev": 1.64}, {"charges": "0/−1", "above_valence_edge_in_hse06_ev": 4.57, "below_conduction_edge_in_hse06_ev": 0.57, "above_valence_edge_in_r2scan_ev": 3.79}], "vertical_levels": [{"from_charge": "+2", "to_charge": "+1", "above_valence_edge_in_hse06_ev": 3.68, "below_conduction_edge_in_hse06_ev": 1.46}, {"from_charge": "+1", "to_charge": "+2", "above_valence_edge_in_hse06_ev": 0.95, "below_conduction_edge_in_hse06_ev": 4.19}, {"from_charge": "+1", "to_charge": "0", "above_valence_edge_in_hse06_ev": 5.14, "below_conduction_edge_in_hse06_ev": -0.01, "notes_on_hse06": ["Here it lies within the conduction band."]}, {"from_charge": "0", "to_charge": "+1", "above_valence_edge_in_hse06_ev": 0.5, "below_conduction_edge_in_hse06_ev": 4.64}, {"from_charge": "0", "to_charge": "−1", "above_valence_edge_in_hse06_ev": 5.64, "below_conduction_edge_in_hse06_ev": -0.5, "notes_on_hse06": ["Here it lies within the conduction band."]}, {"from_charge": "−1", "to_charge": "0", "above_valence_edge_in_hse06_ev": 3.39, "below_conduction_edge_in_hse06_ev": 1.75}], "u_by_charge_in_hse06_ev": {"+1": 0.25, "0": 1.91}, "states_in_hse06": [{"charge": "+2", "unpaired_electrons": 0, "lowest_of_the_charges_tried_at_fermi_levels": "below 2.41 eV", "formation_energy_in_r2scan_ev": -3.75, "correction_included_in_hse06_ev": 1.33, "bonds_of_the_added_W": "O at 1.75, O at 1.76, O at 1.78, O at 1.79 Å", "unpaired_electrons_tried_in_either_method": [0], "starts": {"HSE06": 1, "r²SCAN": 7}, "largest_force_ev_per_angstrom": 0.033, "relaxed_positions_of_atoms_that_moved_over_0.15_angstrom": {"Ge9": [9.0, 8.3, 9.78], "Ge10": [4.52, 5.73, 8.59], "Ge12": [6.38, 4.06, 6.69], "Ge14": [11.46, 9.75, 1.34], "Ge26": [8.78, 8.88, 4.79], "Ge31": [6.15, 11.74, 8.04], "O36": [4.36, 1.31, 11.71], "O42": [11.26, 8.94, -0.18], "O46": [5.04, 11.26, 6.83], "O48": [10.31, 11.26, 7.71], "O50": [0.84, 10.77, 1.84], "O52": [7.39, 5.66, 6.63], "O57": [2.87, 5.39, 8.47], "O63": [6.26, 10.32, 9.06], "O64": [4.79, 11.13, 4.08], "O70": [10.28, 4.17, 6.54], "O74": [8.57, 6.87, 10.62], "O75": [0.56, 9.84, 6.98], "O79": [4.16, 1.54, 5.53], "O83": [9.81, 9.03, 6.16], "O93": [7.87, 7.94, 8.31], "O103": [7.62, 11.93, 7.13]}}, {"charge": "+1", "unpaired_electrons": 1, "carriers": "on or beside the defect", "lowest_of_the_charges_tried_at_fermi_levels": "above 2.41 eV and below 2.66 eV", "formation_energy_in_r2scan_ev": -2.06, "correction_included_in_hse06_ev": 0.39, "bonds_of_the_added_W": "O at 1.81, O at 1.83, O at 1.83, O at 1.83 Å", "atoms_with_most_spin": [{"atom": "W108", "spin": 0.7}], "unpaired_electrons_tried_in_either_method": [1], "starts": {"HSE06": 1, "r²SCAN": 13}, "largest_force_ev_per_angstrom": 0.029, "relaxed_positions_of_atoms_that_moved_over_0.15_angstrom": {"Ge9": [8.88, 8.43, 9.64], "Ge10": [4.56, 5.72, 8.57], "Ge12": [6.29, 4.14, 6.56], "Ge18": [5.05, 2.44, 4.22], "Ge26": [8.79, 8.83, 4.73], "Ge28": [9.68, 11.33, 3.46], "O37": [3.31, 5.19, 11.72], "O40": [5.16, 7.05, 7.51], "O43": [8.52, 9.88, 10.53], "O46": [4.76, 11.66, 7.06], "O47": [8.34, 10.37, 4.07], "O49": [1.81, 1.18, 2.86], "O50": [1.01, 10.6, 2.0], "O52": [7.22, 5.67, 6.48], "O55": [7.26, 8.2, 5.35], "O57": [2.86, 5.52, 8.65], "O61": [5.23, 6.18, 10.09], "O64": [4.96, 10.89, 4.33], "O70": [10.25, 4.17, 6.55], "O71": [7.61, 3.03, 1.87], "O73": [2.01, 3.39, 1.09], "O74": [8.52, 6.97, 10.49], "O76": [4.17, 2.87, 2.8], "O78": [5.43, 3.93, 5.07], "O79": [4.01, 1.48, 5.24], "O86": [3.74, 11.32, 1.76], "O90": [5.25, 4.25, 7.93], "O93": [7.74, 8.3, 8.25], "O95": [3.14, 8.96, 3.05], "O99": [10.13, 10.46, 2.02], "O107": [6.45, 2.85, 11.44]}}, {"charge": "0", "unpaired_electrons": 0, "carriers": "on or beside the defect", "lowest_of_the_charges_tried_at_fermi_levels": "above 2.66 eV and below 4.57 eV", "formation_energy_in_r2scan_ev": -0.42, "bonds_of_the_added_W": "O at 1.68, O at 1.82, O at 1.85, O at 1.88, Ge at 2.73 Å", "unpaired_electrons_tried_in_either_method": [0, 2], "starts": {"HSE06": 1, "r²SCAN": 15}, "largest_force_ev_per_angstrom": 0.04, "relaxed_positions_of_atoms_that_moved_over_0.15_angstrom": {"Ge1": [2.42, 2.76, 2.66], "Ge5": [9.2, 3.11, 5.9], "Ge8": [5.77, 1.29, 11.06], "Ge9": [8.89, 8.4, 9.63], "Ge10": [4.66, 5.73, 8.62], "Ge12": [6.31, 4.52, 6.29], "Ge14": [11.43, 9.63, 1.46], "Ge18": [5.05, 2.49, 4.22], "Ge19": [1.97, 11.87, 1.62], "Ge21": [1.49, 5.27, 4.52], "Ge26": [8.75, 8.49, 5.17], "Ge28": [9.54, 11.08, 3.63], "Ge30": [4.11, 6.63, 11.38], "Ge31": [5.99, 12.01, 8.08], "O37": [3.25, 5.23, 11.87], "O38": [9.59, 7.58, 3.85], "O40": [5.22, 7.18, 7.77], "O41": [8.94, 0.52, 3.09], "O42": [11.27, 8.92, -0.11], "O43": [8.53, 9.86, 10.49], "O44": [2.24, 1.15, 9.86], "O45": [1.77, 5.38, 6.24], "O46": [4.68, 11.73, 7.04], "O47": [8.36, 10.1, 4.42], "O48": [9.93, 11.15, 7.55], "O49": [1.75, 1.15, 2.88], "O50": [0.88, 10.58, 1.98], "O51": [10.08, 6.31, 0.44], "O52": [6.83, 6.17, 5.95], "O54": [5.96, 9.29, 11.47], "O55": [6.0, 9.13, 6.05], "O57": [2.94, 5.5, 8.7], "O59": [11.71, 7.92, 2.03], "O61": [5.26, 5.97, 10.22], "O62": [7.68, 3.54, 6.65], "O63": [6.25, 10.56, 9.03], "O65": [0.83, 5.82, 0.86], "O72": [0.62, 8.42, 4.47], "O73": [1.98, 3.31, 1.09], "O74": [8.43, 6.96, 10.48], "O75": [0.58, 10.2, 7.14], "O76": [4.17, 2.75, 2.74], "O77": [3.28, 7.92, 10.55], "O78": [5.37, 4.06, 4.91], "O82": [5.86, 9.57, 2.13], "O83": [10.27, 8.8, 6.08], "O84": [9.26, 2.76, 11.76], "O87": [1.64, 0.37, 0.16], "O88": [1.8, 3.65, 4.02], "O90": [5.38, 4.41, 7.76], "O92": [9.68, 1.59, 6.6], "O93": [7.84, 8.29, 8.18], "O95": [3.24, 8.98, 3.11], "O97": [9.02, 3.12, 4.18], "O100": [1.07, 9.53, 10.15], "O103": [7.35, 12.33, 7.05], "O104": [1.12, 3.76, 10.78], "O106": [11.73, 5.76, 4.02], "O107": [6.44, 2.82, 11.43], "W108": [6.69, 7.82, 6.85]}}, {"charge": "−1", "unpaired_electrons": 1, "carriers": "on or beside the defect", "lowest_of_the_charges_tried_at_fermi_levels": "above 4.57 eV", "formation_energy_in_r2scan_ev": 3.38, "correction_included_in_hse06_ev": 0.17, "bonds_of_the_added_W": "O at 1.69, O at 1.91, O at 1.93, O at 1.96, Ge at 2.64 Å", "atoms_with_most_spin": [{"atom": "W108", "spin": 0.74}], "unpaired_electrons_tried_in_either_method": [1, 3], "starts": {"HSE06": 1, "r²SCAN": 17}, "largest_force_ev_per_angstrom": 0.007, "relaxed_positions_of_atoms_that_moved_over_0.15_angstrom": {"Ge1": [2.4, 2.77, 2.69], "Ge4": [2.38, 8.1, 4.31], "Ge5": [9.16, 3.11, 5.97], "Ge10": [4.7, 5.82, 8.6], "Ge12": [6.3, 4.48, 6.4], "Ge18": [5.03, 2.5, 4.27], "Ge25": [4.46, 10.21, 2.84], "Ge26": [8.73, 8.57, 5.12], "Ge30": [4.09, 6.64, 11.39], "Ge31": [6.01, 12.0, 8.09], "O37": [3.24, 5.23, 11.91], "O39": [2.8, 8.36, 5.98], "O40": [5.21, 7.21, 7.76], "O42": [11.31, 8.95, -0.12], "O44": [2.24, 1.15, 9.87], "O45": [1.74, 5.35, 6.25], "O46": [4.71, 11.72, 7.04], "O47": [8.4, 10.21, 4.39], "O48": [9.97, 11.14, 7.53], "O49": [1.78, 1.14, 2.9], "O50": [0.95, 10.56, 1.99], "O51": [10.08, 6.35, 0.42], "O52": [6.96, 6.02, 5.98], "O55": [5.76, 8.83, 5.6], "O57": [2.97, 5.54, 8.71], "O61": [5.25, 6.01, 10.25], "O62": [7.61, 3.37, 6.71], "O64": [5.02, 11.2, 4.14], "O65": [0.8, 5.83, 0.85], "O72": [0.66, 8.48, 4.43], "O73": [1.97, 3.32, 1.12], "O74": [8.45, 6.91, 10.41], "O75": [0.61, 10.22, 7.12], "O76": [4.15, 2.8, 2.79], "O77": [3.2, 7.93, 10.62], "O78": [5.32, 4.02, 5.03], "O82": [5.9, 9.56, 2.13], "O83": [10.3, 8.83, 5.98], "O84": [9.25, 2.71, 11.79], "O89": [2.6, 11.08, 5.58], "O90": [5.39, 4.39, 7.88], "O92": [9.71, 1.59, 6.62], "O93": [7.81, 8.29, 8.08], "O95": [3.3, 8.96, 3.15], "O100": [1.04, 9.55, 10.11], "O103": [7.38, 12.29, 7.06], "O104": [1.12, 3.75, 10.8], "O106": [11.7, 5.81, 4.06], "O107": [6.45, 2.8, 11.46], "W108": [6.68, 7.81, 6.6]}}]}